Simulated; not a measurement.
{"formula": "Li4(OH)3Cl", "space_group": "P2_1/m", "property": "Seebeck coefficient against doping and temperature", "of": {"carriers": "electrons"}, "method": {"name": "Boltzmann equation at a constant relaxation time, on HSE06's bands with spin–orbit coupling, as our own script fitted them to its levels and r²SCAN's", "program": "The DFT code and BoltzTraP2 26.3.1", "known_error": "In our only tests with gaps over 1 eV in r²SCAN, on three oxides and TiCoSb, whose gaps reach 2.2 eV, it fell short of all 14 measured coefficients, typically by a third."}, "notes": ["BoltzTraP2 interpolated the bands from 133 k-points that symmetry leaves distinct, and misses further points near the edges by about 1 meV.", "Each mass is that of one parabolic band with as many electrons and the same conductivity or Seebeck coefficient.", "The values without an axis are for grains of all orientations side by side. In so low a symmetry the axes are the conductivity's principal ones, which are found anew at each doping and temperature.", "While one sign of carrier conducts, the coefficient depends on how the relaxation time changes with energy, and not on its length. The second set of values has scattering in proportion to the density of states, which in doped crystals missed measurements by more, nearly always falling short, and sometimes had the wrong sign.", "The highest power factor is sought among the dopings of 10¹⁷ to 10²¹ per cm³ that give the coefficient the carriers' own sign, and leave the Fermi level within 0.5 eV of the gap.", "Doping only moves the Fermi level in the static crystal's bands, which is crude at 10²¹ per cm³. Phonon drag and polarons are left out, and whether the crystal can be so doped or so heated isn't calculated.", "The remaining notes are on the crystal's structure and ground state.", "The gap in r²SCAN is typically 20 to 30% too narrow, by our tests."], "caution": "Some of these results are doubtful; see the notes after them.", "values": {"net_doping_per_cm3": [1e+18, 1e+19, 1e+20, 1e+21], "seebeck_coefficient_microvolt_per_K": {"300 K": [-430, -237, -82, null], "600 K": [-520, -324, -144, null], "900 K": [-574, -377, -189, null]}, "seebeck_coefficient_with_scattering_by_density_of_states_microvolt_per_K": {"300 K": [-380, -192, -55, null], "600 K": [-471, -276, -105, null], "900 K": [-523, -326, -144, null]}, "seebeck_coefficient_by_axis_microvolt_per_K": {"best conducting": {"300 K": [-430, -238, -83, null], "600 K": [-521, -325, -146, null], "900 K": [-576, -378, -191, null]}, "second": {"300 K": [-429, -237, -81, null], "600 K": [-519, -323, -143, null], "900 K": [-574, -377, -190, null]}, "third": {"300 K": [-429, -237, -82, null], "600 K": [-520, -324, -144, null], "900 K": [-572, -374, -186, null]}}, "conductivity_over_relaxation_time_1e18_per_ohm_m_s": {"300 K": [0.046, 0.45, 4.4, null], "600 K": [0.044, 0.44, 4.3, null], "900 K": [0.043, 0.43, 4.2, null]}, "conductivity_over_relaxation_time_by_axis_1e18_per_ohm_m_s": {"best conducting": {"300 K": [0.051, 0.51, 5.0, null], "600 K": [0.05, 0.5, 4.9, null], "900 K": [0.049, 0.49, 4.8, null]}, "second": {"300 K": [0.043, 0.43, 4.1, null], "600 K": [0.042, 0.41, 4.0, null], "900 K": [0.04, 0.4, 3.9, null]}, "third": {"300 K": [0.043, 0.43, 4.1, null], "600 K": [0.041, 0.41, 4.0, null], "900 K": [0.04, 0.4, 3.9, null]}}, "fermi_level_above_the_conduction_band_bottom_eV": {"300 K": [-0.06, 0.0, 0.12, null], "600 K": [-0.18, -0.06, 0.1, null], "900 K": [-0.32, -0.14, 0.07, null]}, "conductivity_mass_in_electron_masses": {"300 K": [0.62, 0.62, 0.64, null], "600 K": [0.64, 0.64, 0.65, null], "900 K": [0.66, 0.66, 0.67, null]}, "seebeck_mass_in_electron_masses": {"300 K": [0.61, 0.61, 0.62, null], "600 K": [0.61, 0.62, 0.62, null], "900 K": [0.62, 0.62, 0.63, null]}, "highest_power_factor_over_relaxation_time_1e10_W_per_m_K2_s": {"300 K": 3.2, "600 K": 9.0, "900 K": 16}, "doping_at_that_power_factor_per_cm3": {"300 K": 4e+19, "600 K": 1e+20, "900 K": 2e+20}, "seebeck_coefficient_at_that_power_factor_microvolt_per_K": {"300 K": -130, "600 K": -132, "900 K": -136}, "gap_of_these_bands_eV": 6.5}, "structure": {"cell": {"a": 5.345, "b": 7.342, "c": 6.177, "beta": 93.39}, "sites": [["Li", "2e", 0.0696, 0.25, 0.419], ["Li", "2e", 0.3933, 0.25, 0.1693], ["Li", "4f", 0.3516, 0.5162, 0.6435], ["O", "2e", 0.751, 0.25, 0.2483], ["O", "4f", 0.2864, 0.0499, 0.3443], ["H", "2e", 0.8361, 0.25, 0.115], ["H", "4f", 0.187, 0.5384, 0.2625], ["Cl", "2e", 0.1733, 0.25, 0.8207]], "relaxed_in": "r²SCAN", "starting_structure": "a calculated one from the Materials Project"}, "ground_state": {"method": "r²SCAN", "program": "dft", "energy_above_hull_meV_per_atom": 0, "magnetic_order": "none"}, "notes_on_the_results": {"notes": ["The bands are r²SCAN's, corrected by a fit to HSE06's own levels at 47 k-points. Near the edges the fit misses a point that is left out of it by about 4 meV, on average.", "The bands have a gap of 6.50 eV, against a gap of 5.38 eV in r²SCAN with spin–orbit coupling.", "Within 0.3 eV of their bottom, the conduction bands have minima at Γ (one valley).", "A null Seebeck coefficient at one doping is where the Fermi level would lie over 0.5 eV beyond the gap, which wasn't calculated."]}, "run_times": {"this_property": ["r²SCAN+SOC single point with band energies, 5 runs (22 atoms, 45 k-points): from 7 s (bands at 4 k-points) to 19 s (bands at 64 k-points) on 16 vCPUs (AMD EPYC), summing to 65 s.", "Gaussian-process model of a hybrid's correction to the bands, 3 runs: 1 to 2 s each on 4 vCPUs (AMD EPYC), summing to 5 s.", "HSE06+SOC single point with band energies, 2 runs (22 atoms, 24 k-points, light settings): 67 s (bands at 16 k-points) and 96 s (bands at 20 k-points) on 16 vCPUs (AMD EPYC).", "BoltzTraP2, band interpolation and Boltzmann transport (22 atoms, 15 bands, 133 irreducible k-points): 6 s on 4 vCPUs (AMD EPYC).", "BoltzTraP2, band interpolation and search for valleys (22 atoms, 15 bands, 133 irreducible k-points): 3 s on 4 vCPUs (AMD EPYC).", "Together these used 62 vCPU-minutes."]}}